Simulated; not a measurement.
{"formula": "Zr2InC", "space_group": "P6_3/mmc", "property": "Bader charges", "method": {"name": "r²SCAN, with Bader's analysis of the density", "program": "our DFT code", "known_error": "In our tests on over 100 crystals, our DFT code's and VASP's mean charges of an element differed by 0.01 e in the median, and by about 0.3 e at most, in perchlorates, where our DFT code's match a calculation with all the electrons."}, "notes": ["A Bader charge is not an oxidation state: in a salt it's usually smaller, and in an alloy it also counts how the atoms share the space.", "Our own script averages the atoms' charges, and gives any maximum of the density on a bond between two like atoms of a non-metal or metalloid to those atoms.", "Electrons between the atoms, as in an electride, count as an atom's unless the density has a maximum there."], "values": {"mean_charges_e": {"Zr": 1.6, "In": -0.96, "C": -2.24}, "mean_basin_volumes_Å3": {"Zr": 14.6, "In": 29.3, "C": 15.0}}, "structure": {"cell": {"a": 3.363, "c": 15.028}, "sites": [["Zr", "4f", "1/3", "2/3", 0.5824], ["In", "2c", "1/3", "2/3", 0.25], ["C", "2a", 0, 0, 0]], "relaxed_in": "r²SCAN", "starting_structure": "a calculated one from the Materials Project"}, "ground_state": {"method": "r²SCAN", "program": "our DFT code", "energy_above_hull_meV_per_atom": 0, "magnetic_order": "none"}, "run_times": {"this_property": ["Our DFT code, r²SCAN single point with Bader charges (8 atoms, 900 k-points): 9 s on 4 vCPUs (AMD EPYC)."]}}